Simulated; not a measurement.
{"formula": "CsPb(CO3)F", "space_group": "P-6m2", "property": "elastic stiffness", "method": {"name": "r²SCAN, from the stresses under small strains with the atoms relaxed, at 0 K", "program": "dft", "known_error": "In our tests of r²SCAN on semiconductors and insulators without moments, the bulk modulus was typically 6% from the measured one (167 crystals), and the shear modulus 4%, mostly too high (57)."}, "notes": ["The values leave out spin–orbit coupling.", "The remaining notes are on the crystal's structure and ground state.", "The gap in r²SCAN is typically 20 to 30% too narrow, by our tests.", "With spin–orbit coupling a gap in r²SCAN is usually too narrow, so it needn't be nearer the real one than the gap without."], "caution": "Some of these results are doubtful; see the notes after them.", "structure": {"cell": {"a": 5.414, "c": 4.985}, "sites": [["Cs", "1a", 0, 0, 0], ["Pb", "1d", "1/3", "2/3", 0.5], ["C", "1f", "2/3", "1/3", 0.5], ["O", "3k", 0.8041, 0.1959, 0.5], ["F", "1c", "1/3", "2/3", 0]], "relaxed_in": "r²SCAN", "starting_structure": "a measured one from the Crystallography Open Database"}, "values": {"bulk_modulus_GPa": null, "shear_modulus_GPa": null, "young_modulus_GPa": null, "poisson_ratio": null, "elastically_stable": null, "elastic_constants_GPa": null, "density_g_per_cm3": 5.5}, "ground_state": {"method": "r²SCAN", "program": "dft", "energy_above_hull_meV_per_atom": 0, "magnetic_order": "none"}, "notes_on_the_results": {"notes": ["A strain of about 1% moves atoms by up to 0.23 Å, too far for the stresses to be taken as linear in it, so there are no reliable elastic constants. The crystal is very soft along that motion, or unstable. Atoms of the site F move furthest, one of them roughly along c, under the strain ε₁ = −0.2%, ε₂ = −0.8%, ε₄ = −0.8%, ε₅ = +1.3%, ε₆ = −0.9% (x along a and y in the plane of a and b).", "A linear fit to the stresses all the same gives, in GPa, C₁₁ = 63.8, C₁₂ = 46.5, C₁₃ = 30.4, C₃₃ = 86.0, C₄₄ = 13.7 (atoms relaxed under strains of about 1%, x along a and y in the plane of a and b). Hill's mean of those gives a bulk modulus of 47.6 GPa and a shear modulus of 13.2 GPa. These numbers may be far off, and don't count as results."]}, "run_times": {"this_property": ["r²SCAN relaxation in a fixed cell for the elastic constants, 3 runs (7 atoms, 162 k-points): from 14 s (3 steps) to 49 s (9 steps) on 4 vCPUs (AMD EPYC), summing to 78 s.", "r²SCAN relaxation in a fixed cell for the elastic constants (7 atoms, 162 k-points, 9 steps): 24 s on 16 vCPUs (AMD EPYC).", "Together these used 12 vCPU-minutes."]}}